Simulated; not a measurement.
{"defect": "a dangling bond on Si, backed by three Si (a centre of the Pb family)", "passivant": "P in place of the Si", "place": "0.9 Å into the Si from interface 1, Si(001) under Si₂N₂O", "stack": "Si₂N₂O on Si(001)", "series": ["one dangling bond's passivants (at H119, a dangling bond on Si, backed by three Si (a centre of the Pb family)) in a stack of Si₂N₂O on Si(001), by the passivant", "P in place of the Si on the dangling bonds in a stack of Si₂N₂O on Si(001)"], "model": "The clean cell has 244 atoms and is 11.5 × 11.5 Å in the plane. It repeats 18 Å of Si and 10 Å of amorphous Si₂N₂O, with no vacuum. In the plane the Si has r²SCAN's lattice constant (a = 5.444 Å). The film is one small, fully bonded network of about 2.9 g/cm³, which stands in for the glass. The channel's atoms with one, two and three bonds to O or N number 2, 6 and 1 at interface 1, and 2, 6 and 1 at interface 2. The cell is one of 48 networks that were annealed by switching bonds under a model of springs, with eight H atoms on chosen sorts of site. The learned potential PET-MAD relaxed the lowest, and r²SCAN chose among eight for a low energy, a clean gap, a small field in the channel and a usual density. The first choice broke bonds as it aged, and this is a later one. The cell was aged until 47 anneals and pushes with PET-MAD proposed nothing that r²SCAN put 0.01 eV lower. r²SCAN then relaxed its atoms and its period. A real interface has many local structures, and this is only one.", "method": "Plane-wave PAW DFT in our DFT code, with waves that fade out about a cutoff of 510 eV and end at 561, the one k-point (¼, ¼, ¼) and 0.01 eV of Gaussian smearing. The meta-GGA r²SCAN and the screened hybrid HSE06 each relaxed all the atoms, at a fixed lattice. The learned potential PET-MAD, which knows no charge, relaxed 10 starts of the bare defect and 15 with the passivant, and proposed their forms. Rough neutral single points, and then the relaxed states' orbitals, suggested which charges could be stable with the Fermi level between about -1.5 and 2.7 eV on HSE06's scale below. No charge past ±4 was tried, nor past ±2 in a cell that differs from the clean one only by an O atom or an added H. r²SCAN relaxed the likeliest forms, and any that were built by rule, with the charge +1, 0 or −1 when bare and 0, −1 or −2 with the passivant. HSE06 relaxed the lowest of them, and further starts. Each charge's lowest state was then solved again with a free spin and a search for lower electronic states. A charge counts only if it stays at the defect, and its periodic images are removed by this study's own solution of Komsa and Pasquarello's model for layered dielectrics. The single points are only of the charges that HSE06 holds. So small a cell can't show a shallow level. A layer's band edges are calculated apart, in the same functional on a k-mesh, and lined up by the potential at its inner atoms. They are the bulk material's, and lack a thin layer's confinement, though a monolayer's are those of the lone sheet. A crystal's have r²SCAN's shift from spin–orbit coupling, which nothing else has, and a glass's lie in the tails of its bands. No energy has vibrations or temperature.", "known_errors": "Against 10 measured activation energies of H₂'s reaction with dangling bonds and of the H's loss, with zero-point terms, HSE06 was 0.35 eV off on average (16% of their size). That missed our marks, but beat predicting no change between like cases. The others' mean misses were: HISS 0.36 eV (17%), r²SCAN 0.39 eV (18%). At the Si and Ge of a channel, its barriers counted from H₂ in the gas were on average 0.33 eV too low (21%), and its energies to free an H atom 0.48 eV too high (18%). Some of the measured barriers count from H₂ dissolved in the oxide, which could move that first error by 0.1 eV (6%) either way. Those are all in Si, SiGe, SiC or SiO₂, and no other material's, passivant's or step's energy was checked. r²SCAN's anharmonic X–H stretches were on average 2.6% from 12 measured ones, some of them on free surfaces. That failed our check, as it did no better between like cases than predicting no change. Against 10 measured levels of dangling bonds at Si and SiC under SiO₂, HSE06 was 0.58 eV off on average (28% of the gap). That failed our check, as it did no better between like cases than predicting no change. On Si its +1/0 levels were on average 0.31 eV too low (28%), and its 0/−1 levels 0.13 eV too high (12%). On SiC those of a C adatom over a second-layer C, which may not be the measured centre, were 2.01 eV too high (62%). Against 46 measured levels of main-group defects in bulk crystals, placed in the middle of such stacks' channels, HSE06 gave a value for 43, and was 0.13 eV off on average (7% of the gap). That missed our marks, but beat predicting no change between like cases. Against 24 measured levels of transition metals placed likewise, HSE06 was 0.18 eV off on average (13% of the gap). That passed our check. Against 9 measured levels in insulators, which are less surely assigned, HSE06 gave a value for 7, and was 0.54 eV off on average (8% of the insulator's calculated gap), mostly too low. That missed our marks, but beat predicting no change between like cases. Against 36 measured valence offsets at insulators, HSE06 was 0.73 eV off on average (36% of their size), mostly too low. That missed our marks, but beat predicting no change between like cases. HSE06's isotropic hyperfine couplings were a median of 22% from 9 measured ones. That missed our marks, but beat predicting no change between like cases. A 4×4 k-mesh moved r²SCAN's formation energies of seven defects by up to 0.03 eV (about 1%) in a stack on Si that is 12 Å wide, and a Si vacancy's by 0.18 eV (about 5%) in one of 11 Å. The search for forms had one round unless the method says two, and it can miss a lower one, above all in a glass. After one round, a harder search put some charge over 0.1 eV lower in r²SCAN in 18 of 70 random defects, by 0.55 eV on average (19% of those formation energies) and up to 1.3. After two, a third round did so in 8 of 50 others, by 0.47 eV on average (23% of those formation energies) and up to 1.0. A state with fewer than two unpaired electrons had our DFT code's light search for lower electronic states, and its standard one lowered none of 180 such states. In 139 defects, VASP's r²SCAN levels on the same structures differed by 0.02 eV on average (0.8% of the first layer's HSE06 gap). In 73 cases drawn at random, a wider search from another seed found a passivated form over 0.1 eV lower in r²SCAN for 21, by up to 3.44 eV (74% of its binding energy). In 69 cases, VASP's r²SCAN binding energy on the same structures differed by 0.03 eV on average (0.5%).", "notes": ["With the passivant: Other charges were tried only in r²SCAN, which gave none that HSE06 took up. This cell can't show a shallow level."], "conventions": "Edges, levels and orbitals count from each functional's own valence edge of Si, where that layer comes nearest to the bare defect. A built-in field makes that edge vary with depth, which moves any energy that changes the charge. A binding energy is what it takes to remove the passivant, and a reaction energy is negative where passivation gives energy off. A solid element has its r²SCAN structure, a dense k-mesh, and no spin unless it's Cr, Mn, Fe, Co or Ni. An energy at an edge or at mid-gap has the Fermi level there in Si, and each defect in its lowest held charge. Atoms keep their numbers in the clean stack, added ones follow those, and z runs across the layers. Each near atom is at its periodic image nearest the defect, so a bond may cross the cell's edge. An IAO charge is an atom's charge in our DFT code's intrinsic atomic orbitals.", "band_edges_eV": {"HSE06": {"Si": {"valence": 0.0, "conduction": 1.13}, "amorphous Si₂N₂O": {"valence": -1.5, "conduction": 3.51}}, "HISS": {"Si": {"valence": 0.0, "conduction": 1.41}, "amorphous Si₂N₂O": {"valence": -1.79, "conduction": 4.09}}, "TASK": {"Si": {"valence": 0.0, "conduction": 1.0}, "amorphous Si₂N₂O": {"valence": -1.39, "conduction": 3.91}}, "r²SCAN": {"Si": {"valence": 0.0, "conduction": 0.76}, "amorphous Si₂N₂O": {"valence": -1.14, "conduction": 2.93}}, "G₀W₀ from HSE06, in the bulk crystal, on HSE06's scale, with no like correction to the defect's levels": {"known_error": "G₀W₀'s edges aren't shown to be better than the hybrids'. It has no vertex terms or vibrations, its gap of Si is 1.41 eV, or 26% over the 1.12 measured at room temperature, and a start from r²SCAN made seven crystals' gaps 6 to 15% narrower.", "Si": {"valence": -0.55, "conduction": 0.86}}}, "reaction_energy_at_mid-gap_eV": {"exchanging atoms with black P and Si": {"HSE06": -1.02, "HISS": -1.04, "r²SCAN": -0.99}}, "effect on the gap of Si": {"bare, it has a deep level in the gap; with the passivant, it is neutral across the gap": ["HSE06", "HISS"], "bare, it is neutral across the gap; with the passivant, it is neutral across the gap": ["r²SCAN"]}, "lowest_held_charges_as_the_Fermi_level_rises_through_that_gap": {"bare": {"HSE06": ["+1", "0", "−1"], "HISS": ["+1", "0", "−1"], "TASK": ["0", "−1"], "r²SCAN": ["0"]}, "passivated": {"HSE06": ["0"], "HISS": ["0"], "r²SCAN": ["0"]}}, "charge_transition_levels_eV": {"bare": {"+1/0": {"HSE06": 0.13, "HISS": 0.19, "TASK": -0.1, "r²SCAN": -0.09}, "0/−1": {"HSE06": 1.1, "HISS": 1.4, "TASK": 0.98, "r²SCAN": 0.86}}, "passivated": "No deep level was found."}, "agreement_of_the_functionals": {"all_give_the_reaction_with_the_elements_one_sign": true, "all_give_one_effect_on_the_gap": false}, "bare_at_mid-gap_in_HSE06": [{"charge": "0", "net_spin_moment_mu_B": 1, "atoms": [{"atom": "Si115", "bonds_angstrom": {"Si100": 2.343, "Si106": 2.411, "Si118": 2.439}, "bond_angles_degrees": [103.2, 111.0, 120.8], "iao_charge": -0.06, "iao_charge_in_the_clean_stack": 0.1}], "largest_move_of_a_host_atom_angstrom": {"within 5 Å": 0.09, "beyond": 0.03}, "hirshfeld_spins": {"Si115": 0.55}, "hyperfine_couplings_MHz": [{"atom": "Si115", "isotope": "Si-29", "isotropic": -267.2, "principal_values": [-408.2, -197.5, -195.8]}, {"atom": "Si116", "isotope": "Si-29", "isotropic": -53.7, "principal_values": [-65.4, -48.3, -47.5]}, {"atom": "Si92", "isotope": "Si-29", "isotropic": -43.7, "principal_values": [-52.2, -40.2, -38.8]}, {"atom": "Si118", "isotope": "Si-29", "isotropic": 21.0, "principal_values": [14.1, 23.5, 25.5]}], "localised_orbitals": [{"eV": -0.04, "spin": "up", "filling": 1.0, "share_on_the_near_atoms": 0.67, "largest_shares": {"Si115": 0.33, "Si116": 0.06, "Si118": 0.05}}, {"eV": 1.51, "spin": "down", "filling": 0.0, "share_on_the_near_atoms": 0.41, "largest_shares": {"Si115": 0.21}}], "included_correction_for_periodic_images_eV": 0.0}], "passivated_in_HSE06": [{"charge": "0", "net_spin_moment_mu_B": 0, "atoms": [{"atom": "P245", "bonds_angstrom": {"Si100": 2.289, "Si106": 2.375, "Si118": 2.423}, "bond_angles_degrees": [99.9, 107.0, 114.8], "iao_charge": -0.28}], "new_bonds_angstrom": {"Si100–P245": 2.29, "Si106–P245": 2.38, "Si118–P245": 2.42}, "largest_move_of_a_host_atom_angstrom": {"within 5 Å": 0.15, "beyond": 0.05}, "included_correction_for_periodic_images_eV": 0.0, "near_atoms_angstrom": {"P245": [0.0, 0.0, 0.0], "Si100": [1.75, -0.14, -1.47], "Si106": [-1.82, -0.37, -1.49], "Si118": [0.08, 2.21, 0.99], "N136": [-1.43, -1.33, 2.56], "O236": [-0.37, -3.34, 0.6], "N173": [-1.42, 2.77, 1.65], "N137": [-3.37, 0.34, 1.22], "O237": [3.37, -0.86, 1.08], "Si190": [-0.82, -2.88, 2.07], "Si109": [3.64, 0.28, -0.08], "N138": [1.32, 2.64, 2.2], "H174": [-1.75, 2.29, 2.48], "Si114": [-3.77, -0.67, -0.18], "Si184": [-3.03, -1.09, 2.1], "Si92": [1.78, 1.63, -2.99], "Si98": [-2.02, 1.47, -2.96]}}], "charges_tried_and_not_held_with_the_passivant": {"r²SCAN": {"−1": "an electron lay in the stack's own empty states, wholly or in part", "−2": "an electron lay in the stack's own empty states, wholly or in part"}}, "run_times": ["r²SCAN relaxation in our DFT code, 4 runs (243 to 244 atoms): 43 to 193 s each on 16 vCPUs (AMD EPYC, Intel Xeon).", "search of the defect's forms with the learned potential PET-MAD, 2 runs (243 atoms): 201 to 223 s each on 16 vCPUs (Intel Xeon).", "r²SCAN single point with a search for lower states in our DFT code, 4 runs (243 to 244 atoms): 87 to 298 s each on 16 vCPUs (AMD EPYC, Intel Xeon).", "r²SCAN rough single points on the proposed forms in our DFT code, 2 runs (243 atoms): 18 to 238 s each on 16 vCPUs (AMD EPYC, Intel Xeon).", "HSE06 relaxation in our DFT code, 4 runs (243 to 244 atoms): 241 to 721 s each on 16 vCPUs (AMD EPYC, Intel Xeon).", "HSE06 single point with a search for lower states in our DFT code, 4 runs (243 to 244 atoms): 364 to 459 s each on 32 vCPUs (AMD EPYC).", "HISS single point with a search for lower states in our DFT code, 3 runs (243 atoms): 41 to 49 s each on one H200.", "HISS single point with a search for lower states in our DFT code (244 atoms): 365 s on 32 vCPUs (AMD EPYC).", "TASK single point with a search for lower states in our DFT code, 4 runs (243 to 244 atoms): 88 to 251 s each on 16 vCPUs (AMD EPYC, Intel Xeon).", "r²SCAN relaxation in our DFT code, 4 runs (243 atoms): 11 to 17 s each on one H100.", "r²SCAN single point with a search for lower states in our DFT code (243 atoms): 12 s on one H100.", "HSE06 relaxation in our DFT code (243 atoms): 17 s on one H100.", "HSE06 single point with a search for lower states in our DFT code (243 atoms): 30 s on one H100.", "HISS single point with a search for lower states in our DFT code (243 atoms): 63 s on one H100."]}